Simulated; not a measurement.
{"material": "amorphous SiO₂/largely crystalline HfO₂ with an oxide layer of 75% Ba and 25% Ti", "family": "dipole layers between amorphous silica and largely crystalline hafnia", "design": {"dopant": "Ba", "codopant": "Ti", "share": 25}, "added_cations_1e14_per_cm2": {"Ba": 5.44, "Ti": 1.81}, "method": "Learned potentials made this structure. NEP89 quenched the two films, and PET-MAD relaxed them, and then, with every mass set to 25 u, melted the middle of the stack at 5000 K, held it at 3200 K for 4.5 ps, cooled it to 1400 K in 9 ps and then to 100 K, and relaxed it. r²SCAN at 500 eV (PAW, Γ point, dipole correction) then relaxed it for up to 12 steps, towards 0.12 eV/Å. Atoms tagged 0 stayed where the potentials put them, and those tagged 2 moved as one body. The undoped stacks' and crystalline oxides' values were calculated beforehand in the DFT code, with the same PAW files. A threshold shift is the vacuum step of a blank, which is the same stack with a layer of HfO₂, less this stack's.", "check_against_measurements": "This method missed its check: for six elements, differences between mean shifts were 0.32 V off, where 0.25 was allowed and predicting no change gives 0.44. That supports a large change's direction, and not its size. The other quantities are unchecked. No measured shift was compared for Ba. Measured with Ti alone, in other stacks: about +0.25 V for 1 nm of its oxide (Maeng et al., Applied Physics Letters 96, 082905, 2010).", "limits": "There is no silicon channel, gate metal or fixed charge, and the layer was put at the interface by hand. The potentials have no explicit long-range electrostatics. PET-MAD's energies favour large dipoles more than r²SCAN's do, so it probably exaggerates differences between layers. The slab's free faces can set its gap. The melt's height is fixed by an assumed volume for each oxide, which the added thickness mostly repeats.", "note": "This is one small glass. Its step scatters from glass to glass by 0.6 to 1.2 V, depending on the layer, so only the mean of many is a prediction. A state's shares are as the DFT code divides it among the atoms, and another division would give other shares.", "zero_of_the_shifts": "The blank only adds HfO₂ to HfO₂, which should shift nothing, yet its vacuum step lies 0.26 ± 0.05 V from that of the stack with no layer, for an unknown cause. So the zero of these shifts is unsure by about that much, and those from the blank were mostly more negative than the measured ones.", "threshold_shift_of_all_cells_V": {"mean": -1.033, "standard_error": 0.081, "cells": 127, "mean_from_the_stack_with_no_layer": -0.768}, "r2SCAN": {"vacuum_step_hafnia_less_silica_eV": -0.625, "slab_gap_eV": 3.621, "highest_filled_state_shares": {"Si": 0.02, "O": 0.95, "Hf": 0.01, "Ti": 0.0, "Ba": 0.02}, "lowest_empty_state_shares": {"Si": 0.02, "O": 0.2, "Hf": 0.0, "Ti": 0.77, "Ba": 0.01}, "threshold_shift_V": -1.288, "largest_force_left_eV_per_angstrom": 2.28, "dopants": {"Ba": {"effective_coordination_number": 5.0, "oxygen_bond_angstrom": 2.648, "share_of_its_oxygens_on_Si": 0.62, "share_of_its_oxygens_on_Hf": 0.42}, "Ti": {"effective_coordination_number": 4.23, "oxygen_bond_angstrom": 1.855, "share_of_its_oxygens_on_Si": 0.89, "share_of_its_oxygens_on_Hf": 0.0}}, "Si_O_Si_bridges": 40, "oxygens_on_one_Si": 16, "O_O_bonds": 0}, "structure_from_the_learned_potentials": {"cell_angstrom": [10.5, 10.5, 30.0], "elements": "Si Si O O O O Si Si O Si Si Si O O Si O O O O O Si Si Si O Si Si O O Si Si O Si O O O O O Si Si O O O O O O O O O O O Si O Si O O O Si O O O Si O O O O O O O O Si Si O O O O O O O O Hf Hf O Hf Hf O O Hf O O Hf Hf O O O Hf O O O O O O O Hf O O Hf Hf Hf Hf O O Hf Hf O O O Hf Hf O O O O O O Hf O O Hf Hf O O O O Hf O O Hf O O O Hf O Hf O Ti O O O Ba O O Ba O Ba Ba O Ba Ti Ba O O O", "tags": "010100010111011111010101011000001110111100011011101101011010000110011010122222112222222112211212121211111112222112212221112122121212211111221111111111111111111111", "positions_angstrom": [[0.085, 1.847, 6.536], [1.11, 8.28, 9.624], [5.733, 1.923, 9.198], [4.687, 4.925, 14.499], [9.48, 2.924, 5.904], [9.494, 8.159, 6.476], [8.336, 3.964, 6.531], [1.239, 10.407, 12.097], [6.788, 7.422, 6.246], [3.301, 2.201, 11.641], [6.936, 1.939, 10.298], [4.54, 8.726, 15.601], [6.843, 3.628, 5.957], [4.73, 5.77, 11.925], [4.739, 7.378, 11.545], [4.246, 1.045, 12.157], [6.067, 8.085, 12.22], [0.512, 7.36, 13.998], [8.656, 5.58, 6.427], [8.407, 7.416, 13.52], [0.212, 9.227, 6.827], [8.46, 4.409, 11.026], [4.4, 2.756, 8.803], [0.427, 3.101, 15.169], [8.275, 7.118, 6.908], [8.8, 7.258, 9.982], [3.42, 7.98, 12.211], [4.267, 8.167, 5.464], [3.259, 9.254, 6.215], [3.869, 7.798, 8.583], [1.657, 8.867, 6.103], [5.261, 3.991, 6.218], [8.243, 3.818, 15.405], [8.177, 5.904, 10.556], [3.373, 3.521, 12.63], [4.216, 2.88, 5.593], [7.699, 9.868, 13.196], [9.159, 0.014, 13.758], [7.64, 8.361, 12.465], [3.558, 2.929, 10.19], [1.594, 2.156, 5.987], [10.28, 0.24, 6.34], [2.362, 7.375, 9.011], [4.763, 7.76, 9.955], [1.364, 9.353, 10.837], [8.092, 7.309, 8.528], [8.373, 1.554, 9.599], [1.802, 1.458, 11.722], [6.056, 1.36, 14.401], [3.715, 9.208, 7.785], [9.39, 2.732, 15.56], [8.351, 8.436, 11.005], [5.203, 6.975, 6.144], [7.116, 3.541, 10.714], [8.313, 3.641, 8.112], [9.588, 9.388, 14.865], [9.581, 7.697, 14.696], [0.012, 2.103, 8.137], [10.431, 7.21, 9.998], [4.516, 6.73, 7.583], [3.172, 1.799, 6.264], [5.078, 5.465, 5.518], [3.427, 1.845, 7.875], [8.805, 4.385, 12.555], [9.762, 3.728, 10.226], [3.462, 0.288, 5.707], [4.916, 3.97, 7.83], [4.094, 9.638, 16.898], [6.714, 1.137, 11.64], [9.313, 2.744, 9.005], [3.85, 5.064, 13.159], [0.502, 9.185, 8.445], [10.157, 0.179, 12.488], [4.32, 4.292, 22.723], [1.843, 2.537, 24.481], [4.652, 6.042, 24.534], [9.902, 2.535, 24.535], [1.843, 6.04, 24.481], [5.392, 0.853, 18.694], [9.491, 6.074, 19.258], [3.209, 9.539, 23.008], [7.092, 9.541, 24.479], [5.797, 7.788, 24.109], [0.546, 4.284, 24.11], [4.32, 0.79, 22.724], [1.792, 7.79, 22.522], [0.545, 7.786, 24.109], [2.864, 0.662, 18.893], [5.669, 9.556, 20.495], [0.548, 0.785, 24.11], [8.46, 9.538, 23.007], [8.14, 4.389, 18.828], [5.358, 4.43, 18.738], [9.572, 0.786, 22.723], [4.098, 2.568, 18.907], [7.042, 7.786, 22.522], [8.946, 1.408, 14.53], [1.843, 9.537, 24.481], [0.409, 9.524, 20.78], [7.094, 6.041, 24.482], [8.116, 0.632, 18.909], [2.955, 9.498, 20.821], [6.778, 4.267, 20.353], [2.838, 4.561, 18.886], [5.654, 2.584, 20.508], [1.575, 7.801, 20.413], [1.516, 4.272, 20.375], [3.208, 6.041, 23.008], [5.795, 0.788, 24.11], [4.651, 9.538, 24.534], [7.09, 2.537, 24.479], [4.182, 9.488, 19.038], [9.479, 9.49, 19.362], [9.903, 6.036, 24.532], [1.792, 4.288, 22.524], [3.2, 7.794, 15.241], [8.459, 2.535, 23.009], [8.459, 6.036, 23.007], [4.649, 2.542, 24.536], [8.184, 9.48, 20.907], [2.916, 2.571, 20.714], [0.132, 4.35, 18.738], [9.57, 4.284, 22.724], [8.187, 2.546, 20.756], [3.209, 2.541, 23.007], [7.042, 0.788, 22.523], [0.398, 2.521, 20.488], [5.794, 4.29, 24.111], [9.433, 2.546, 19.036], [7.039, 4.29, 22.525], [8.233, 6.056, 20.85], [1.792, 0.791, 22.523], [9.57, 7.787, 22.72], [6.794, 7.797, 20.389], [9.287, 6.925, 16.033], [2.931, 6.075, 20.939], [6.717, 0.844, 20.363], [0.144, 7.818, 18.885], [4.321, 7.79, 22.721], [9.902, 9.536, 24.534], [1.545, 0.766, 20.398], [0.421, 6.026, 20.672], [4.225, 6.078, 19.39], [5.698, 6.026, 20.766], [2.282, 7.844, 13.674], [9.372, 2.096, 17.045], [3.344, 2.631, 17.088], [5.414, 7.678, 18.821], [6.867, 0.202, 16.579], [4.738, 9.65, 14.259], [2.924, 7.724, 18.897], [6.979, 5.885, 16.529], [2.442, 5.825, 13.397], [2.154, 4.777, 16.37], [6.634, 3.566, 13.498], [8.157, 7.783, 18.874], [0.663, 3.983, 12.768], [5.656, 0.302, 13.129], [1.834, 0.714, 16.494], [0.164, 0.621, 18.819], [1.863, 9.728, 13.42], [5.952, 8.068, 15.9]]}, "structure_after_r2SCAN": {"cell_angstrom": [10.5, 10.5, 30.0], "elements": "Si Si O O O O Si Si O Si Si Si O O Si O O O O O Si Si Si O Si Si O O Si Si O Si O O O O O Si Si O O O O O O O O O O O Si O Si O O O Si O O O Si O O O O O O O O Si Si O O O O O O O O Hf Hf O Hf Hf O O Hf O O Hf Hf O O O Hf O O O O O O O Hf O O Hf Hf Hf Hf O O Hf Hf O O O Hf Hf O O O O O O Hf O O Hf Hf O O O O Hf O O Hf O O O Hf O Hf O Ti O O O Ba O O Ba O Ba Ba O Ba Ti Ba O O O", "tags": "010100010111011111010101011000001110111100011011101101011010000110011010122222112222222112211212121211111112222112212221112122121212211111221111111111111111111111", "positions_angstrom": [[0.085, 1.847, 6.536], [1.067, 8.206, 9.594], [5.733, 1.923, 9.198], [4.44, 4.514, 14.255], [9.48, 2.924, 5.904], [9.494, 8.159, 6.476], [8.336, 3.964, 6.531], [1.274, 10.396, 11.993], [6.788, 7.422, 6.246], [3.138, 2.37, 11.604], [6.922, 1.842, 10.285], [4.794, 8.456, 15.483], [6.843, 3.628, 5.957], [4.624, 5.718, 11.811], [4.781, 7.346, 11.5], [4.277, 1.662, 12.548], [6.176, 7.884, 12.191], [0.55, 7.553, 13.874], [8.656, 5.58, 6.427], [8.475, 7.49, 13.537], [0.212, 9.227, 6.827], [8.469, 4.339, 11.093], [4.4, 2.756, 8.803], [0.732, 2.733, 15.292], [8.275, 7.118, 6.908], [8.782, 7.147, 9.973], [3.571, 8.132, 12.188], [4.267, 8.167, 5.464], [3.259, 9.254, 6.215], [3.869, 7.798, 8.583], [1.657, 8.867, 6.103], [5.261, 3.991, 6.218], [8.777, 3.765, 15.561], [8.123, 5.793, 10.51], [2.74, 3.743, 12.396], [4.216, 2.88, 5.593], [7.792, 9.9, 13.101], [9.227, 0.088, 13.64], [7.688, 8.364, 12.423], [3.607, 3.019, 10.184], [1.594, 2.156, 5.987], [10.28, 0.24, 6.34], [2.362, 7.375, 9.011], [4.787, 7.761, 9.93], [1.307, 9.18, 10.883], [8.092, 7.309, 8.528], [8.362, 1.53, 9.57], [1.889, 1.319, 11.436], [6.29, 1.445, 14.249], [3.715, 9.208, 7.785], [9.689, 2.488, 15.622], [8.423, 8.374, 10.984], [5.203, 6.975, 6.144], [7.15, 3.363, 10.947], [8.313, 3.641, 8.112], [9.643, 9.544, 14.832], [9.665, 7.892, 14.635], [0.012, 2.103, 8.137], [10.413, 7.094, 9.913], [4.516, 6.73, 7.583], [3.172, 1.799, 6.264], [5.078, 5.465, 5.518], [3.427, 1.845, 7.875], [8.827, 4.428, 12.615], [9.724, 3.683, 10.246], [3.462, 0.288, 5.707], [4.916, 3.97, 7.83], [4.699, 9.194, 16.938], [6.534, 0.794, 11.431], [9.313, 2.744, 9.005], [3.681, 5.022, 12.978], [0.502, 9.185, 8.445], [10.202, 0.193, 12.372], [4.707, 3.737, 22.704], [2.23, 1.982, 24.462], [5.04, 5.487, 24.516], [10.289, 1.98, 24.516], [2.231, 5.484, 24.462], [5.782, 0.301, 18.786], [9.895, 5.486, 19.311], [3.597, 8.984, 22.989], [7.479, 8.985, 24.46], [6.184, 7.233, 24.09], [0.933, 3.729, 24.091], [4.707, 0.235, 22.705], [2.179, 7.234, 22.503], [0.932, 7.23, 24.09], [3.246, 0.142, 18.859], [6.059, 8.983, 20.498], [0.935, 0.23, 24.092], [8.848, 8.983, 22.989], [8.545, 3.87, 18.87], [5.768, 3.914, 18.736], [9.959, 0.231, 22.704], [4.525, 2.019, 18.973], [7.43, 7.23, 22.503], [9.062, 1.494, 14.394], [2.23, 8.982, 24.462], [0.792, 8.989, 20.692], [7.481, 5.485, 24.463], [8.492, 0.108, 18.854], [3.344, 8.952, 20.783], [7.166, 3.739, 20.347], [3.275, 3.905, 18.907], [6.051, 2.052, 20.489], [1.964, 7.254, 20.38], [1.901, 3.693, 20.389], [3.596, 5.486, 22.989], [6.182, 0.233, 24.091], [5.039, 8.983, 24.516], [7.477, 1.982, 24.461], [4.598, 8.964, 19.034], [9.843, 8.944, 19.249], [10.29, 5.481, 24.514], [2.179, 3.733, 22.506], [3.125, 8.161, 15.263], [8.846, 1.98, 22.99], [8.847, 5.481, 22.988], [5.037, 1.986, 24.517], [8.592, 8.935, 20.848], [3.291, 1.988, 20.75], [0.532, 3.774, 18.763], [9.957, 3.729, 22.705], [8.584, 1.994, 20.732], [3.597, 1.985, 22.989], [7.429, 0.232, 22.504], [0.767, 1.959, 20.499], [6.182, 3.734, 24.092], [9.803, 1.988, 19.028], [7.427, 3.734, 22.506], [8.611, 5.515, 20.862], [2.18, 0.235, 22.504], [9.958, 7.232, 22.702], [7.193, 7.25, 20.381], [9.453, 7.106, 15.983], [3.314, 5.517, 20.904], [7.13, 0.275, 20.353], [0.531, 7.228, 18.869], [4.708, 7.235, 22.702], [10.289, 8.98, 24.516], [1.918, 0.226, 20.369], [0.824, 5.465, 20.697], [4.617, 5.521, 19.384], [6.07, 5.492, 20.767], [2.383, 8.036, 13.605], [9.514, 1.74, 16.987], [4.082, 2.001, 17.025], [5.841, 7.103, 18.771], [6.973, 0.313, 16.507], [5.137, 9.582, 14.361], [3.338, 7.175, 18.868], [7.425, 5.922, 16.806], [2.548, 6.084, 13.431], [2.89, 4.018, 16.309], [6.776, 3.814, 13.84], [8.545, 7.178, 18.85], [0.401, 4.805, 13.563], [5.661, 0.423, 13.076], [2.316, 0.19, 16.371], [0.517, 0.123, 18.75], [1.951, 9.9, 13.386], [5.856, 7.306, 15.443]]}, "run_times": ["melt and quench of 2 cells with the learned potential PET-MAD, 64 runs (162 atoms): 2,388 to 5,431 s each on 4 vCPUs (AMD EPYC, Intel Xeon).", "r²SCAN relaxation, 127 runs (162 atoms): 102 to 823 s each on 16 vCPUs (AMD EPYC, Intel Xeon).", "HSE06 single point, 4 runs (162 atoms): 502 to 1,070 s each on 16 vCPUs (AMD EPYC, Intel Xeon)."]}